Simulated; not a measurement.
{"formula": "RuSeS", "space_group": "Pmn2_1", "property": "spin–orbit splittings at the band edges", "method": {"name": "r²SCAN with spin–orbit coupling", "program": "dft", "known_error": "In our tests on 11 semiconductors with no atom heavier than tellurium, r²SCAN's split-off energies were typically 5% under the measured ones (in Carrier and Wei, arXiv:cond-mat/0403409), while its gaps are usually too narrow, and its spin splittings have had only one test against measurement (Sakano et al., arXiv:1205.3005)."}, "notes": ["The bands, and so the gap, were made self-consistent with spin–orbit coupling, with no atom moved.", "Coordinates of k are in the reciprocal axes of the conventional cell."], "caution": "Some of these results are doubtful; see the notes after them.", "structure": {"cell": {"a": 3.67, "b": 4.741, "c": 5.819}, "sites": [["Ru", "2a", 0, 0.2365, 0], ["Se", "2a", 0, 0.4542, 0.3801], ["S", "2a", 0, 0.0464, 0.6253]], "relaxed_in": "r²SCAN", "starting_structure": "a calculated one from the Alexandria database"}, "values": {"r²SCAN_gap_without_the_coupling_eV": 0.88, "r²SCAN_gap_with_the_coupling_eV": 0.86, "valence_top_at": "near k = (0.05, 0.44, 0)", "conduction_bottom_at": "Γ", "valence_spin_splitting_meV": 31, "conduction_spin_splitting_meV": 0, "conduction_spin_splitting_coefficient_α_eV_Å": 0.15}, "ground_state": {"method": "r²SCAN", "program": "dft", "energy_above_hull_meV_per_atom": 44, "magnetic_order": "none"}, "notes_on_the_results": {"notes": ["r²SCAN's gap with the coupling, 0.86 eV, is well under HSE06's with spin–orbit coupling, 1.51, which can make the spin splittings many times too large.", "Without the coupling, neither edge is a threefold level that lies clear of the other bands, so no split-off energy is given.", "Spins at the valence edge: the band's two branches lie 31 meV apart. The edge lies 0.117 Å⁻¹ from the zone-boundary point k = (0, 0.5, 0), where time reversal makes them meet, and 36 meV higher than the band there. That is more than the splitting, so the edge has been moved by something else, and no linear coefficient describes it. Close to that point the band's branches part by 2αk, with α of 0.26 eV Å along [1 0 0], 0.07 along [0 1 0], and next to nothing at right angles to both, which doesn't count as the edge's.", "Spins at the conduction edge: the band's two branches lie within 1 meV of each other. Near Γ they part by 2αk, with a linear coefficient α of 0.15 eV Å along [0 1 0] and next to nothing across it. The spins keep mostly to one axis, along [1 0 0]. Their component along it makes up 95% of their squared length, with each direction of k weighted by its splitting squared. Rashba's pattern makes up 72% of the spins' squared length, with the same weights.", "The remaining notes are on the crystal's structure and ground state.", "Another structure of this formula, one from the Materials Project in space group P2_13, lies 25 meV per atom below the crystal.", "At its size, the gap in r²SCAN is typically 20 to 40% too narrow, by our tests, and can be under half the real one."]}, "run_times": {"this_property": ["r²SCAN+SOC single point with band energies (6 atoms, 144 k-points, with a search for the band edges over many further k-points): 15 s on 16 vCPUs (AMD EPYC)."]}}